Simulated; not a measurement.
{"material": "amorphous Ta₆₅Al₂₇Hf₈ oxide", "nominal_atomic_percent": {"Al": 8.46, "Hf": 2.51, "O": 68.65, "Ta": 20.38}, "how_its_cells_were_made": "The learned potential PET-MAD-S 1.6 cooled 6 melts of about 100 atoms (starting temperature 3900 to 4400 K) at 87 to 96 K/ps, with its pressure corrected to DFT's, to 45% of their starting temperature, and then to 300 K in a few ps. VASP, in r²SCAN+rVV10 without spin, then relaxed each glass's atoms and volume at 0 K. Springs kept the hot anions from pairing. So fast a quench leaves more disorder than a real glass has, and the composition may really crystallise or unmix.", "cell": "Number 3 of 6. One cell's values scatter about the glass's.", "atoms_in_the_cell": {"Al": 8, "Hf": 3, "O": 68, "Ta": 20}, "structure": {"method": "A learned potential's quench, last relaxed in r²SCAN+rVV10 by our DFT code.", "cubic_cell_side_angstrom": 11.186, "positions_angstrom": {"Al": [[3.81, 10.78, 10.54], [8.43, 0.79, 9.39], [5.52, 10.27, 5.75], [1.35, 9.42, 9.91], [9.52, 7.26, 1.52], [0.46, 2.57, 6.29], [5.51, 0.95, 8.4], [4.79, 6.15, 2.73]], "Hf": [[10.28, 8.55, 4.62], [1.35, 6.9, 2.83], [6.62, 1.03, 3.75]], "O": [[3.08, 4.21, 9.48], [9.51, 5.63, 0.81], [0.15, 9.07, 8.62], [5.89, 0.68, 1.84], [2.76, 3.07, 3.5], [9.77, 5.76, 9.26], [3.21, 6.46, 2.1], [6.87, 6.78, 7.6], [5.6, 5.23, 1.5], [6.28, 10.2, 4.04], [7.64, 4.17, 8.54], [10.3, 1.38, 0.31], [8.77, 9.23, 3.57], [9.9, 3.18, 6.58], [4.44, 2.29, 8.26], [2.78, 10.25, 9.22], [7.22, 1.36, 8.12], [0.22, 3.84, 10.55], [8.74, 7.99, 8.56], [0.64, 10.76, 2.42], [7.88, 3.56, 0.63], [2.76, 0.36, 4.27], [1.7, 9.94, 6.82], [2.37, 2.41, 6.16], [1.11, 3.47, 7.84], [3.36, 7.81, 8.25], [0.09, 10.2, 10.86], [9.42, 2.27, 9.01], [2.71, 0.13, 0.55], [1.2, 1.3, 9.96], [8.39, 1.25, 2.8], [0.79, 6.4, 0.95], [5.13, 5.54, 4.29], [7.92, 10.2, 10.04], [7.41, 4.53, 6.13], [9.54, 9.46, 6.44], [4.12, 9.17, 5.68], [7.8, 1.14, 11.1], [1.27, 2.19, 1.59], [9.73, 8.1, 0.01], [0.27, 2.4, 4.57], [5.12, 0.76, 5.27], [0.99, 5.12, 3.55], [5.39, 2.65, 3.64], [4.59, 3.45, 5.92], [1.19, 8.22, 4.44], [5.3, 0.41, 10.08], [7.18, 6.08, 10.68], [5.31, 7.84, 2.37], [7.46, 4.45, 3.22], [1.27, 6.35, 9.51], [4.83, 10.74, 7.55], [9.72, 10.93, 8.61], [7.28, 9.57, 1.45], [10.59, 7.55, 2.82], [4.81, 9.58, 0.26], [3.56, 5.41, 7.42], [2.65, 8.94, 2.5], [0.11, 10.41, 5.02], [2.24, 8.53, 11.11], [6.94, 9.65, 6.6], [7.89, 7.01, 2.17], [10.22, 3.34, 2.24], [6.9, 7.69, 4.86], [7.41, 2.18, 5.39], [9.35, 7.16, 5.68], [0.19, 1.12, 7.3], [4.1, 6.76, 10.73]], "Ta": [[11.02, 10.44, 7.11], [9.53, 9.23, 9.72], [3.09, 6.09, 9.25], [6.54, 10.91, 0.42], [7.02, 8.6, 3.2], [0.91, 0.54, 0.72], [11.02, 5.64, 10.71], [9.0, 2.22, 1.35], [7.41, 5.22, 1.38], [0.1, 2.49, 9.18], [3.73, 8.09, 0.94], [1.71, 10.09, 3.78], [3.28, 3.55, 7.59], [6.27, 4.13, 4.69], [3.72, 2.09, 4.74], [3.39, 9.43, 7.38], [7.86, 8.04, 6.55], [0.81, 3.3, 3.08], [7.9, 5.95, 9.01], [8.14, 2.97, 7.04]]}}, "density": {"method": "The volume that VASP's r²SCAN+rVV10 gave after the learned potential's quench.", "known_error": "It was 4% from the measured density (root mean square) in 45 oxide glasses and dense films.", "g_per_cm3": 6.48}, "thermal_conductivity": {"method": "Calculated by the harmonic theory of Allen and Feldman, in r²SCAN+rVV10 without spin, by our plane-wave PAW DFT code. That relaxed the cell's atoms again at its volume, to 0.003 eV/Å, and found its force constants by perturbation theory, at 500 eV and Γ. They were interpolated to 4×4×4 wavevectors, with the long-ranged forces of the Born charges. A mode's diffusivity sums its couplings to the others by the heat flux, and we gave that sum's delta function a Gaussian's standard deviation of 1.2 meV, which is four spacings of the lower half of the modes. The modes have Bose–Einstein statistics, and the structure is frozen at every temperature. Anharmonicity, the long free paths of sound waves, any electrons' heat and a film's interfaces are left out.", "known_error": "It usually reads low, and it failed its check on films. For about 55 bulk oxide glasses at room temperature, it gave a median 0.8 of the measured value, and 0.65 to 1.1 for eight in ten. About a quarter of those were measured as diffusivities, which we multiplied by our own heat capacities. For 19 oxide and nitride films the median was 0.8 too, but that range was 0.5 to 1.6, and it predicted the changes between one laboratory's films no better than assuming none. In–Zn and In–Ga–Zn oxides read 0.45 to 0.75, and no oxide of Hf or Zr could be checked. Other temperatures are nearly unchecked, and the cold values can be much lower still, as Si₃N₄'s was at 100 K.", "at_300_k_w_per_m_k": 0.642, "along_x_y_and_z_at_300_k_w_per_m_k": [0.659, 0.611, 0.655], "by_temperature_w_per_m_k": {"100 K": 0.326, "150 K": 0.441, "200 K": 0.527, "250 K": 0.592, "300 K": 0.642, "400 K": 0.709, "500 K": 0.749, "600 K": 0.775}}, "dielectric_response": {"method": "Perturbation theory in r²SCAN+rVV10 by our DFT code, on a shifted 2×2×2 mesh, with the ions' part from the harmonic modes at Γ. One soft mode can dominate that part in a cell.", "known_error": "These weren't themselves checked against measurements. In 356 oxide cells both constants were a median 2% above those of a method in VASP, whose static constant erred by about 25% against measured oxides. That one was 1.6 to 1.8 times too high for five of nine films with much La or Zr, and only 0.4 to 0.6 of the four highest measured constants, those of Nb₂O₅, SrTa₂O₆, LaLuO₃ and a bismuth borate.", "electronic_dielectric_constant": 3.71, "static_dielectric_constant": 17.4, "mean_born_charges_e": {"Al": 3.11, "Hf": 4.9, "O": -2.28, "Ta": 5.77}}, "run_times": ["r²SCAN+rVV10 relaxation, perturbation theory with a field and Allen–Feldman sums in our DFT code (99 atoms): 688 s on 16 vCPUs (AMD EPYC)."]}